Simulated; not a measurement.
{"formula": "Ba3Ti2O6", "space_group": "I4/mmm", "property": "orbital make-up of the electronic states", "method": {"name": "r²SCAN+U (U = 1.4 eV on Ti), with Löwdin's projections of the states", "program": "our DFT code", "known_error": "In our tests on eleven compounds of Cr to Ni, VASP's U, which acts on other orbitals than our DFT code's, gave the d states 1 to 9 points more of the valence edge, in one made the lowest empty state another band's, and moved the d states' centre up by up to 0.4 eV and the anion's p down by up to 0.6 in the five where those were compared, while another choice of orbitals often changes a share by 10 to 60% of itself."}, "notes": ["Our DFT code projects the states on free atoms' orbitals, made orthogonal by Löwdin's method, and our own script averages over energy, so counts and shares are approximate.", "A shell's centre is the mean energy of the middle 80% of its filled states, over all its element's atoms, and its marks are the means around their 10% and 90% points. Its count includes its share of the bonds, so a formally empty shell has one too.", "What a shell has below the lowest energy that is counted, as in the 2s bands of N, O and F, is left out, so its count can be short.", "Energies are from the Fermi level, and states are counted down to −12 eV, or −17 for Ba 5p. A shell may have gaps between its marks, so its centre is a mean and needn't be a level. Weight in a distant band can pull a mark far out, and the centre too.", "The U lowers the filled states of the shell that it acts on and raises the empty ones, so these figures depend on its size.", "Densities of states are of both spins, and are converged to about 5%, except beside narrow peaks and in dips. Those at the Fermi level are averaged over about 0.1 eV, so beside a steep edge they take in its tail.", "The rest of the states lies in shells that aren't named, such as most elements' outer s, or in no orbital, as between the atoms. Most metals' empty p shells aren't projected on, so their neighbours' counts and shares take in part of that weight.", "The empty d shell of Ba is projected on for the shares, and not for the counts.", "The d shell of Ba is wide enough to take in part of the neighbours' states, so its weight at the Fermi level can be too high.", "These states are calculated without spin–orbit coupling, which would split Ba 5p.", "The remaining notes are on the crystal's structure and ground state.", "r²SCAN+U can choose the wrong magnetic order, or give one to a crystal that really has none.", "A U can give moments to a compound with one d electron that really has none, as it does the metal SrVO₃, and VO₂, whose ions really pair."], "caution": "The crystal's structure or ground state is in some doubt; see the notes after the results.", "structure": {"cell": {"a": 4.019, "c": 21.571}, "sites": [["Ba", "2a", 0, 0, 0], ["Ba", "4e", 0, 0, 0.1819], ["Ti", "4e", 0, 0, 0.3992], ["O", "4e", 0, 0, 0.3107], ["O", "8g", 0, 0.5, 0.0922]], "relaxed_in": "r²SCAN+U (U = 1.4 eV on Ti)", "starting_structure": "a calculated one from the Alexandria database"}, "values": {"filled_shells": {"Ba 5p": {"electrons_per_atom": 5.9, "centre_eV": -13.99, "lower_mark_eV": -14.5, "upper_mark_eV": -12.6}, "Ti 3d": {"electrons_per_atom": 2.1, "centre_eV": -4.72, "lower_mark_eV": -6.7, "upper_mark_eV": -0.4}, "O 2p": {"electrons_per_atom": 5.1, "centre_eV": -5.28, "lower_mark_eV": -6.5, "upper_mark_eV": -4.1}}, "states_at_the_fermi_level_per_eV_per_atom": 0.15, "mean_states_per_eV_per_atom_in_ranges_from_the_fermi_level": {"−1.5 to 0 eV": 0.11, "−0.3 to 0 eV": 0.14, "0 to 0.3 eV": 0.34, "0 to 1.5 eV": 0.65}, "shares_at_the_fermi_level_percent": {"Ti 3d": 68, "Ba 5d": 15, "O 2p": 13, "the rest": 5}, "states_at_the_fermi_level_per_eV_per_atom_of_its_element": {"Ba 5d": 0.084, "Ti 3d": 0.57, "O 2p": 0.036}}, "ground_state": {"method": "r²SCAN+U", "program": "our DFT code", "energy_above_hull_meV_per_atom": 58, "magnetic_order": "ferromagnetic", "kind_of_order_is_decided_in_this_method": false}, "notes_on_the_results": {"notes": ["Within 1.5 eV of the Fermi level the density of states, per eV and atom and averaged over about 0.1 eV, is highest (0.94) at +0.45 eV. Within 1.5 eV of the Fermi level it is lowest (0.029) at the lower end of that range.", "The remaining notes are on the crystal's structure and ground state.", "The lowest calculated mixture of competing phases rests on the fitted energy of Ti, with which that metal's compounds are usually off by 0.1 eV for each of its atoms, and seldom by over 0.3. Alloys and other metal-rich compounds of Ti are left out in r²SCAN+U, and one of them might lower the mixture.", "The magnetic order is undecided, since the lowest states are too close to rank with confidence.", "The electrons with a U may settle in several states, and this is the lowest that a search found in this cell.", "The crystal comes out as a metal with its U, which suits insulators: a U favours moments, and an order of charges or orbitals that would open a gap can be missed."]}, "run_times": {"this_property": ["Our DFT code, r²SCAN+U single point with density of states, 3 runs (11 atoms, 17×17×17 k-mesh for the density of states, spin-polarised): from 63 s (9×9×9 k-mesh) to 2.0 min (14×14×14 k-mesh) on 16 vCPUs (AMD EPYC), summing to 4.2 min.", "Of these, the runs added for the analysis of the shells (methods run: r²SCAN+U) used 18 vCPU-minutes.", "Of these, the runs added for the analysis of the Fermi level (methods run: r²SCAN+U) used 49 vCPU-minutes.", "A calculation may also rest on runs that weren't added for it."]}}